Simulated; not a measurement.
{"formula": "SrMgSn", "space_group": "P6_3mc", "property": "Mössbauer parameters", "of": {"nucleus": "119Sn"}, "method": {"name": "r²SCAN", "program": "dft", "known_error": "In our tests its isomer shifts missed 27 measured ones by 0.12 mm/s on average, and its splittings were typically a quarter off, and too large for tin(II)."}, "notes": ["The parameters are for atoms at rest. Velocities are for the γ ray of 23.87 keV. The splitting has the sign of eQVzz, for the excited level's tabulated quadrupole moment Q of −132 mb (Stone, IAEA, INDC(NDS)-0833, 2021).", "The isomer shift is against CaSnO₃ or SnO₂, from the density at the nucleus by a straight line that is fitted to the measured shifts of 27 sites. How well it ranks similar crystals hasn't been tested.", "Spin–orbit coupling is left out, which can move the gradients at and beside Sn. In our tests it moved some heavy elements' by next to nothing, and Bi's in Bi₂Se₃ by over half."], "caution": "The crystal's structure or ground state is in some doubt; see the notes after the results.", "structure": {"cell": {"a": 5.005, "c": 8.252}, "sites": [["Sr", "2a", 0, 0, 0], ["Mg", "2b", "1/3", "2/3", 0.2177], ["Sn", "2b", "1/3", "2/3", 0.7879]], "relaxed_in": "r²SCAN", "starting_structure": "a calculated one from the Alexandria database"}, "values": {"sites": {"Sn": {"isomer_shift_mm_per_s": 1.8, "quadrupole_splitting_mm_per_s": -0.27, "Vzz_1e21_V_per_m2": 3.26, "asymmetry": 0, "Vzz_axis": "along c"}}}, "ground_state": {"method": "r²SCAN", "program": "dft", "energy_above_hull_meV_per_atom": 51, "magnetic_order": "none"}, "notes_on_the_results": {"notes": ["By Löwdin's projections, Sn's valence shell holds 1.44 s and 3.77 p electrons, of which the p orbital along the axis of Vzz holds 1.23 electrons, and the two across it 1.27 each on average. These counts move charge from anions to cations, so they compare only between sites with like neighbours, and to about 0.03 electron. In our tests an imbalance of under 0.2 electron followed the gradient poorly. In a few test crystals an s electron was worth about +3.6 mm/s of shift, and a p electron −0.4.", "The remaining notes are on the crystal's structure and ground state.", "The crystal lies 51 meV per atom above another structure of this formula, a measured one (COD 1523525) in space group Pnma.", "The ground state's bands, in r²SCAN, touch or overlap only slightly, and that functional can close a real gap."]}, "run_times": {"this_property": ["r²SCAN single point with electric field gradients, 2 runs (6 atoms): 29 s (1,352 k-points) and 46 s (2,560 k-points) on 4 vCPUs (Intel Xeon).", "r²SCAN single point (6 atoms, 600 k-points): 34 s on 4 vCPUs (Intel Xeon).", "Together these used 7.3 vCPU-minutes."]}}